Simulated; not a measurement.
{"formula": "CsYMgI6", "space_group": "P312", "property": "relaxed structure and formation energy", "method": {"name": "r²SCAN+rVV10", "program": "our DFT code"}, "notes": ["A learned potential took the relaxation's first steps, and DFT finished it. No distortion of lower symmetry was looked for, except any that an order of spins or orbitals brings, so the crystal may be unstable against one.", "The values with spin–orbit coupling rest on a further run, with no atom moved. All the others leave it out. In our tests on six compounds, our DFT code and VASP differed by 0.01 eV per atom on average in the coupling's effect on the formation energy.", "The hull is built from a list of measured and predicted phases of these elements, in the same method. Most of those were relaxed by a learned potential and then loosely by DFT, which in a few left the potential's cell as it was.", "In our tests the cohesive energies of 22 transition metals missed by 0.4 eV per atom on average, and a compound carries its elements' errors in proportion.", "Our list of phases has no other structure of this formula, so none was compared.", "The gap of a halide in r²SCAN+rVV10 is typically 25 to 35% too narrow, by our tests.", "With spin–orbit coupling a gap in r²SCAN+rVV10 is usually too narrow, so it needn't be nearer the real one than the gap without."], "values": {"formation_energy_eV_per_atom": -1.497, "energy_above_hull_meV_per_atom": 48, "cohesive_energy_eV_per_atom": 3.24, "band_gap_eV": 3.63, "gap_is_direct": true, "least_direct_gap_eV": 3.63, "density_g_per_cm3": 3.89, "volume_Å3_per_atom": 47.81, "magnetic_order": "none", "formation_energy_with_spin_orbit_eV_per_atom": -1.479, "band_gap_with_spin_orbit_eV": 3.3, "least_direct_gap_with_spin_orbit_eV": 3.3, "dimensions_of_bonding": 3, "is_polar": false, "nearest_neighbours_Å": {"Mg–I": 2.93, "Y–I": 3.02, "Cs–I": 3.78}, "neighbours": {"Cs": "6 I at 3.78 Å [CsI₆ octahedron, angles 79 to 103°]", "Y": "6 I at 3.02 Å [YI₆ octahedron, angles 83 to 96°]", "Mg": "6 I at 2.93 Å [MgI₆ octahedron, angles 87 to 96°]", "I": "1 Mg at 2.93 Å, 1 Y at 3.02 Å and 1 Cs at 3.78 Å"}, "lowest_mixture_of_other_formulas": [{"formula": "Cs3YI6", "space_group": "P4_2/m", "share_of_atoms": 0.37, "formation_energy_eV_per_atom": -1.773, "structure_is_by_analogy": true}, {"formula": "MgI2", "space_group": "P-3m1", "share_of_atoms": 0.333, "formation_energy_eV_per_atom": -1.223, "structure_is_from": "the Materials Project"}, {"formula": "YI3", "space_group": "R-3", "share_of_atoms": 0.296, "formation_energy_eV_per_atom": -1.624, "structure_is_from": "the Materials Project"}], "energy_above_that_mixture_meV_per_atom": 48}, "structure": {"cell": {"a": 7.609, "c": 8.582}, "sites": [["Cs", "1a", 0, 0, 0], ["Y", "1d", "1/3", "2/3", 0.5], ["Mg", "1f", "2/3", "1/3", 0.5], ["I", "6l", 0.3681, 0.0097, 0.2999]], "relaxed_in": "r²SCAN+rVV10", "before_relaxation": {"source": "a calculated one from the Alexandria database", "space_group": "P312", "cell": {"a": 7.756, "c": 8.778}, "sites": [["Cs", "1a", 0, 0, 0], ["Y", "1d", "1/3", "2/3", 0.5], ["Mg", "1f", "2/3", "1/3", 0.5], ["I", "6l", 0.3752, 0.0087, 0.3024]]}}, "notes_on_the_results": {"notes": ["Through its 6 I, Y shares edges with 3 Mg. Through its 6 I, Mg shares edges with 3 Y. That count leaves out Cs.", "The formation energy is relative to bcc Cs, hcp Y (ferromagnetic in r²SCAN+rVV10, unlike the real metal; the moments lower that metal by about 40 meV per Y atom), hcp Mg and solid I₂.", "No moments survive from a start with parallel spins.", "The band gap is direct, at Γ."], "on_the_method": {"known_error": "On compounds with a large volume per atom in our tests, it missed measured formation enthalpies by 0.06 eV per atom and volumes by 1.7% on average. Its competing phases and elements may have used any of our builds. Put on one zero, their energies agreed within 0.13 meV per atom in nine of ten, but about one magnetic run in fifty ended in another state."}}, "run_times": {"relaxation_and_ground_state": ["The learned potential PET-MAD, first guess at the structure, which DFT may not use (9 atoms): 11 s on 4 vCPUs (Intel Xeon).", "Our DFT code, r²SCAN+rVV10 single point, 2 runs (9 atoms, 3×3×3 k-mesh): 16 s and 36 s (spin-polarised) on 4 vCPUs (Intel Xeon).", "Our DFT code, r²SCAN+rVV10 relaxation (9 atoms, 3×3×3 k-mesh, 7 steps): 43 s on 4 vCPUs (Intel Xeon).", "Our DFT code, r²SCAN+rVV10 relaxation (9 atoms, 5×5×5 k-mesh, 2 steps): 13 s on 16 vCPUs (Intel Xeon).", "Our DFT code, r²SCAN+rVV10 single point with band energies (9 atoms, 3×3×3 k-mesh, bands at 39 k-points): 15 s on 16 vCPUs (Intel Xeon).", "Our DFT code, r²SCAN+rVV10 single point with band energies (9 atoms, 3×3×3 k-mesh, bands at 13 k-points): 30 s on 4 vCPUs (Intel Xeon).", "Our DFT code, r²SCAN+rVV10+SOC single point with band energies, 2 runs (9 atoms, 3×3×3 k-mesh): 12 s (bands at 7 k-points) and 13 s (with a search for the band edges over many further k-points) on 16 vCPUs.", "Together these used 23 vCPU-minutes."]}}